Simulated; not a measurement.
{"film": "amorphous In–Ga–Zn oxide (In:Ga:Zn = 1:3:6)", "defect": "an oxygen vacancy", "method": "Plane-wave PAW DFT in VASP 6.6.1, with the potentials In_d, Ga_d_GW, Zn, O and H, at 450 eV, in a periodic amorphous cell of about 72 metal atoms, made self-consistent at the one k-point (¼, ¼, ¼). Each run begins with a rough one in PBEsol, which in a charged cell gives a BRMIX warning, as it starts from neutral atoms. Every run is a single point at a structure that r²SCAN relaxed in our DFT code, in a cell that a learned potential had quenched. A defect's structure is a minimum from a search about one site. It needn't be the lowest there, nor its charge the stable one. The cell has one defect for about 100 O, and a uniform background cancels any charge. Its O are matched to the perfect film's by the least movement, which also names any vacant site, and a distance from the defect is from the nearest of that site and its H. The O K edge is the absorption of X-rays by one O's 1s electron, in the dipole approximation, as the mean of three polarisations. The cell is made self-consistent, without spin, with a whole 1s electron or half of one taken from that O and from the cell, in the meta-GGA r²SCAN or LAK. With that density held, the empty levels are found at four special k-points. A line's energy is its level, plus the cost in total energy of the whole hole in the same functional, plus one constant for each method, which puts crystalline ZnO's highest peak at 537.6 eV, the median of seven published spectra, which span 1.1 eV. Lines are Gaussians, 1 eV wide at half height, and there are no vibrations or excitations of a second electron. Everything is for 528 to 548 eV. The edge is where the cross-section first reaches 0.25 Mb, the mean energy is weighted by it, and a peak is a maximum that stands out by 3% of the highest. An initial-state shift is the depth of r²SCAN's 1s level with no hole, less the mean in the perfect cell. For that, the levels of the half of the atoms that lie furthest from the defect are aligned with the perfect cell's. The O is the hydroxyl's, or at a vacancy the one within 4 Å whose level the vacancy changes most, up or down. It's compared with the O at the same site of the perfect film. A film's spectrum would be the mean over all its O. In, Ga and Zn count as bonded to O within 2.65, 2.35 and 2.5 Å, and to H within 2.45, 2.2 and 2.25, and H to O within 1.3.", "film's_making": "The film is modelled by 8 cubic, periodic and stoichiometric cells of 154 atoms, with no surface and no hydrogen of their own. A learned potential cooled each from a melt, at 10 K/ps from 1,900 to 700 K, at no pressure. r²SCAN relaxed the cells to zero pressure, though a cube keeps a shear stress of about 1 GPa, and aged them: it put a vacancy (neutral, and +2) or a proton at each O, or a hydride beside each metal atom, relaxed, undid that and relaxed again, and kept any form that was over 0.04 eV lower with no O–O or metal–metal bond. A wider search can still find lower ones. A sputtered or ALD film isn't made so, and its structure may differ.", "known_errors": "At three sites in r²SCAN with a whole hole, a 3×3×3 mesh in place of the four k-points changed the cross-section by 1% on average, and moved the edge and peaks by at most 0.1 eV, though a faint peak can come or go. No larger cell was tried, and no second code has repeated a spectrum.", "lab_check": "Six measured peaks of crystalline β-Ga₂O₃, In₂O₃ and Mg(OH)₂ were compared with our nearest ones. On the scale that we had fixed beforehand, from the highest peaks of ZnO and MgO, r²SCAN's with a whole hole were 1.0 eV off on average, or 30% of the peaks' spacing, which misses our bar of 15%. That matched different peaks of MgO, so after seeing the spectra we set the scale here on ZnO alone. On it the miss is 0.5 eV (15%) with a whole hole in either functional, which is no fresh test. Half a hole does as well on the oxides, but gives no separate first peak in the hydroxide. The heights weren't checked, and we found no measured spectrum of a film like these or of a defect.", "series": "O K edges: oxygen vacancies in amorphous In–Ga–Zn oxide (In:Ga:Zn = 1:3:6)", "cell": {"name": "cell 2, site 127", "atoms_with_no_defect": "In7 Ga21 Zn42 O84", "side_Å": 12.38, "film's_density_g/cm³": 5.44}, "charge": "0", "metals_about_the_vacant_site_in_the_perfect_film": "GaZn3", "atoms_within_4_Å_of_the_defect_or_described_below,_by_their_numbers_in_this_cell,_xyz_in_Å": "the vacant site: 0.00 0.00 0.00; Ga 27: -0.34 -0.18 1.53; Zn 38: -1.03 1.03 -0.72; Zn 43: 1.50 1.12 0.05; Zn 32: -1.29 -1.70 -1.33; O 119: -2.04 -0.86 1.61; O 75: -2.54 -0.19 -1.46; O 109: -0.06 1.20 2.70; O 130: 0.38 -1.77 2.36; O 133: 2.87 -0.11 0.83; O 78: -0.59 1.27 -2.64; O 152: 0.13 -1.87 -2.54; O 105: -1.97 2.55 0.18; Zn 66: 0.67 -3.09 0.88; O 85: 2.14 1.99 -1.54; O 89: -1.12 -3.15 -0.08; O 84: 1.10 3.12 0.62; Zn 40: -0.60 2.85 1.78; Zn 50: 2.03 -1.84 -2.08; O 137: 2.10 -2.99 -0.43; Zn 58: 0.21 -0.23 -3.68", "O": "atom 75", "is": "the most changed O within 4 Å", "neighbours_(and_how_many_O_each_metal_has)": "Ga at 1.90 Å (4 O), Zn at 1.96 Å (3 O), Zn at 2.03 Å (5 O), Zn at 2.07 Å (3 O)", "from_the_defect_Å": 2.93, "in_the_perfect_film": "Ga at 1.88 Å (4 O), Zn at 2.02 Å (4 O), Zn at 2.03 Å (5 O), Zn at 2.05 Å (4 O)", "moved_from_there_Å": 0.04, "initial-state_shift_in_r²SCAN_eV": 0.43, "of_which_the_change_from_the_perfect_film_eV": 0.24, "absorption_in_the_perfect_film": {"cross-section_in_Mb_at_every_0.5_eV_from_528_eV": {"r²SCAN, whole hole": "0.00 0.00 0.00 0.00 0.00 0.00 0.00 0.02 0.08 0.19 0.40 0.70 0.97 1.08 1.06 1.05 1.10 1.11 1.10 1.08 0.92 0.75 0.60 0.46 0.41 0.40 0.37 0.34 0.30 0.27 0.25 0.28 0.34 0.36 0.43 0.52 0.56 0.52 0.47 0.44 0.41", "r²SCAN, half a hole": "0.00 0.00 0.00 0.00 0.00 0.01 0.02 0.06 0.12 0.21 0.38 0.57 0.72 0.86 1.01 1.16 1.21 1.23 1.27 1.28 1.24 1.13 0.88 0.69 0.62 0.55 0.49 0.43 0.36 0.31 0.33 0.37 0.37 0.42 0.53 0.62 0.63 0.58 0.54 0.51 0.46", "LAK, whole hole": "0.00 0.00 0.00 0.00 0.00 0.00 0.01 0.03 0.09 0.21 0.43 0.73 0.97 1.05 1.01 1.03 1.07 1.06 1.06 1.03 0.86 0.71 0.58 0.44 0.40 0.39 0.36 0.33 0.29 0.25 0.24 0.27 0.33 0.35 0.41 0.50 0.55 0.52 0.46 0.43 0.40"}, "peaks_in_eV_(and_Mb)": {"r²SCAN, whole hole": "534.6 (1.09), 536.2 (1.11), 546.0 (0.56)", "r²SCAN, half a hole": "537.3 (1.28), 545.8 (0.64)", "LAK, whole hole": "534.5 (1.05), 536.0 (1.07), 546.0 (0.55)"}, "edge_eV": {"r²SCAN, whole hole": 532.68, "r²SCAN, half a hole": 532.63, "LAK, whole hole": 532.62}, "mean_energy_eV": {"r²SCAN, whole hole": 538.83, "r²SCAN, half a hole": 539.14, "LAK, whole hole": 538.8}}, "absorption_with_the_defect": {"cross-section_in_Mb_at_every_0.5_eV_from_528_eV": {"r²SCAN, whole hole": "0.00 0.00 0.00 0.00 0.00 0.00 0.01 0.04 0.14 0.32 0.55 0.83 1.10 1.13 0.95 0.84 0.86 0.94 0.96 1.00 0.94 0.75 0.61 0.47 0.38 0.36 0.35 0.35 0.35 0.32 0.30 0.32 0.37 0.41 0.46 0.54 0.58 0.56 0.50 0.45 0.42", "r²SCAN, half a hole": "0.00 0.00 0.00 0.00 0.00 0.01 0.03 0.08 0.19 0.36 0.55 0.73 0.91 1.00 1.01 1.02 1.04 1.06 1.10 1.20 1.18 1.07 0.85 0.64 0.53 0.48 0.46 0.45 0.41 0.36 0.35 0.40 0.43 0.48 0.57 0.64 0.65 0.60 0.56 0.54 0.50", "LAK, whole hole": "0.00 0.00 0.00 0.00 0.00 0.00 0.01 0.05 0.16 0.34 0.57 0.85 1.10 1.07 0.88 0.80 0.83 0.91 0.93 0.96 0.89 0.70 0.59 0.46 0.36 0.34 0.35 0.34 0.33 0.30 0.29 0.31 0.36 0.40 0.44 0.52 0.56 0.56 0.49 0.44 0.41"}, "peaks_in_eV_(and_Mb)": {"r²SCAN, whole hole": "534.3 (1.15), 537.6 (1.00), 546.1 (0.58)", "r²SCAN, half a hole": "537.7 (1.21), 545.8 (0.66)", "LAK, whole hole": "534.2 (1.13), 537.6 (0.97), 546.2 (0.57)"}, "edge_eV": {"r²SCAN, whole hole": 532.33, "r²SCAN, half a hole": 532.19, "LAK, whole hole": 532.28}, "mean_energy_eV": {"r²SCAN, whole hole": 538.89, "r²SCAN, half a hole": 539.1, "LAK, whole hole": 538.86}}, "change_from_the_perfect_film_eV": {"edge": {"r²SCAN, whole hole": -0.35, "r²SCAN, half a hole": -0.44, "LAK, whole hole": -0.34}, "mean energy": {"r²SCAN, whole hole": 0.05, "r²SCAN, half a hole": -0.04, "LAK, whole hole": 0.06}}, "run_times": ["r²SCAN ground state, with core levels and field gradients, in VASP, 2 runs (153 to 154 atoms): 357 to 397 s each on 16 vCPUs (Intel Xeon).", "r²SCAN single point with a core hole, and its absorption at that density, in VASP, 2 runs (153 to 154 atoms): 1,282 to 1,353 s each on 16 vCPUs (AMD EPYC, Intel Xeon).", "r²SCAN single point with half a core hole, and its absorption at that density, in VASP, 2 runs (153 to 154 atoms): 1,308 to 1,407 s each on 16 vCPUs (AMD EPYC, Intel Xeon).", "LAK single point with a core hole, and its absorption at that density, in VASP, 2 runs (153 to 154 atoms): 1,166 to 1,492 s each on 16 vCPUs (AMD EPYC, Intel Xeon).", "LAK ground state, with core levels and field gradients, in VASP, 2 runs (153 to 154 atoms): 586 to 607 s each on 16 vCPUs (AMD EPYC)."]}